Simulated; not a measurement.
{"formula": "TlCaMnCl6", "space_group": "P-3", "property": "electric field gradients and quadrupole couplings", "method": {"name": "r²SCAN+U+rVV10 (U = 1.7 eV on Mn)", "program": "dft", "known_error": "In our tests on 74 crystals, none a known magnet or with a U, 83 quadrupole couplings lay typically 10% from the measured ones, but small ones can be far off, and in four salts with nearly degenerate d orbitals Fe's Mössbauer splittings were mostly 1.6 to 3 times too large."}, "notes": ["The gradients are for atoms at rest. Vzz is the tensor's principal value of largest size. A coupling is the size of eQVzz/h, for the isotope's tabulated quadrupole moment Q (Stone, IAEA, INDC(NDS)-0833, 2021). A site's number counts its element's sites in the structure's order.", "Spin–orbit coupling is left out, which can move the gradients at and beside Tl. In our tests it moved some heavy elements' by next to nothing, and Bi's in Bi₂Se₃ by over half.", "We haven't compared a gradient at Tl1 and Tl2 with measurement, so the known error doesn't cover it.", "The gradients are those of the magnetic state, whose order, uneven filling of the orbitals or slight distortion can give a site a gradient or an asymmetry that the structure's symmetry forbids. Where it makes a site's atoms differ, the largest is given. An NQR line leaves out the hyperfine field of that order, which would split it.", "The remaining notes are on the crystal's structure and ground state.", "In our tests on five chlorides and bromides, the gap in r²SCAN with a U was up to 1.5 eV too narrow.", "r²SCAN+U+rVV10 can choose the wrong magnetic order, or give one to a crystal that really has none."], "caution": "Some of these results are doubtful; see the notes after them.", "values": {"sites": {"Tl1": {"Vzz_1e21_V_per_m2": 3.67, "asymmetry": 0.0}, "Tl2": {"Vzz_1e21_V_per_m2": -2.04, "asymmetry": 0.0}, "Ca": {"Vzz_1e21_V_per_m2": 0.87, "asymmetry": 0.0, "isotope": "43Ca", "quadrupole_coupling_size_MHz": 0.854, "highest_NQR_line_MHz": 0.183}, "Mn": {"Vzz_1e21_V_per_m2": 2.3, "asymmetry": 0.0, "isotope": "55Mn", "quadrupole_coupling_size_MHz": 18.4, "highest_NQR_line_MHz": 5.51}, "Cl1": {"Vzz_1e21_V_per_m2": 6.22, "asymmetry": 0.9, "Vzz_axis": "towards a neighbouring Mn", "isotope": "35Cl", "quadrupole_coupling_size_MHz": 12.3, "highest_NQR_line_MHz": 6.93}, "Cl2": {"Vzz_1e21_V_per_m2": 14.8, "asymmetry": 0.49, "Vzz_axis": "towards a neighbouring Tl", "isotope": "35Cl", "quadrupole_coupling_size_MHz": 29.2, "highest_NQR_line_MHz": 15.2}}}, "structure": {"cell": {"a": 6.766, "c": 12.338}, "sites": [["Tl", "1a", 0, 0, 0], ["Tl", "1b", 0, 0, 0.5], ["Ca", "2d", "1/3", "2/3", 0.2265], ["Mn", "2d", "1/3", "2/3", 0.7489], ["Cl", "6g", 0.0087, 0.3783, 0.6509], ["Cl", "6g", 0.0337, 0.6888, 0.8848]], "relaxed_in": "r²SCAN+U+rVV10 (U = 1.7 eV on Mn)", "starting_structure": "a calculated one from the Alexandria database"}, "ground_state": {"method": "r²SCAN+U+rVV10", "program": "dft", "energy_above_hull_meV_per_atom": 58, "magnetic_order": "antiferromagnetic"}, "notes_on_the_results": {"notes": ["By Löwdin's projections, Cl1's p orbital along the axis of Vzz holds 1.80 electrons, and the two across it 1.88 each on average; Cl2's p orbital along the axis of Vzz holds 1.67 electrons, and the two across it 1.91 each on average. These counts move charge from anions to cations, so they compare only between sites with like neighbours, and to about 0.03 electron. In our tests such counts followed large changes of a gradient, but not always those of about 10%.", "Where the asymmetry is near 1, Vzz's sign and axis say little.", "The remaining notes are on the crystal's structure and ground state.", "The crystal's relaxation began in space group P-31c with 18 atoms in the primitive cell, and didn't keep that symmetry.", "Against the structure on which the magnetic orders were first compared, the lowest one's relaxation strains the crystal by up to 1.9% and shifts atoms by up to 0.29 Å."]}, "run_times": {"this_property": ["r²SCAN+U+rVV10 single point with electric field gradients (36 atoms, 48 k-points, spin-polarised): 2.4 min on 16 vCPUs (Intel Xeon).", "r²SCAN+U+rVV10 single point (36 atoms, 48 k-points, spin-polarised): 2.5 min on 16 vCPUs (Intel Xeon).", "Together these used 78 vCPU-minutes."]}}